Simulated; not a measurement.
{"formula": "SrAl4O7", "space_group": "C2/c", "property": "point defect", "of": {"defect": "Cl on O's site", "site": ["O", "4e", 0, 0.475, 0.25]}, "method": {"name": "HSE06 supercell at one k-point, with the atoms held where r²SCAN left them after a search in PBEsol, and corrected for its size", "program": "VASP 6.6.1, with our DFT code for the band gap and the permittivities, and pydefect 0.10.1 for the correction", "known_error": "Twenty donors' levels were 0.13 eV from measured ones on average, but the eight deeper than 0.1 eV were 0.3 off and the worst 1.2."}, "notes": ["Only the nearest neighbours are listed, so longer bonds may be left out.", "The remaining notes are on the crystal's structure and ground state.", "The gap in r²SCAN is typically 20 to 30% too narrow, by our tests."], "caution": "Some of these results are doubtful; see the notes after them.", "values": {"host_band_gap_eV": 5.55, "stable_charges": [1, -1], "further_charges_may_be_stable": true, "transition_levels": [{"charges": "+1/-1", "above_valence_band_eV": 5.42, "below_conduction_band_eV": 0.12}]}, "structure": {"cell": {"a": 13.059, "b": 9.03, "c": 5.549, "beta": 106.18}, "sites": [["Sr", "4e", 0, 0.1894, 0.25], ["Al", "8f", 0.1215, 0.4402, 0.7654], ["Al", "8f", 0.1685, 0.0867, 0.7942], ["O", "4e", 0, 0.475, 0.25], ["O", "8f", 0.119, 0.0377, 0.045], ["O", "8f", 0.1249, 0.259, 0.6704], ["O", "8f", 0.1903, 0.445, 0.0971]], "relaxed_in": "r²SCAN", "starting_structure": "a measured one from the Crystallography Open Database"}, "ground_state": {"method": "r²SCAN", "program": "our DFT code", "energy_above_hull_meV_per_atom": 13, "magnetic_order": "none"}, "notes_on_the_results": {"notes": ["Charges from +1 to −1 were calculated, in a supercell of 96 atoms whose images lie 10.6 Å apart. There, at one mean-value k-point, away from Γ, VASP relaxed twelve defect structures with PBEsol, and then, with r²SCAN, the best at each charge that the defect held. A relaxation stops, often at its first step in the second functional, once it is predicted to gain under 4 meV more in the first or 8 meV in the second, and that gain is counted. One that runs out of steps may have up to 50 meV left. The size correction (after Kumagai and Oba) uses a static permittivity of 5.8 to 9.1 by axis. Of three sites it is on the one that is lowest at a charge of +1, by 0.02 and 0.16 eV in PBEsol. Its other charges were started only there, and on another site its levels may differ. Of the four sites that O has, only three were calculated.", "VASP then ran HSE06 on three of the defect's structures and on the perfect cell, with the atoms held. Those are the states that were stable in r²SCAN or might become so, and the hybrid hasn't tested any other charge. The valence-band top is the perfect cell's highest level, moved by r²SCAN's step from its k-point to the true top, and the gap of 5.5 eV is HSE06's by our DFT code.", "As the Fermi level rises through the gap, the defect's charge goes from +1 to −1. (+1/−1) lies 5.42 eV above the valence-band top and 0.12 eV below the conduction-band bottom. It takes more than one electron at once, but there the charge 0 lies 0.00 eV higher by a hydrogen-like estimate, so near that a negative U isn't shown.", "Counting from the valence-band top, the study from r²SCAN's energies, in the same gap, has (+1/−1) at 5.40 eV.", "At a charge of +1, it has 3 Al at 2.39 to 2.92 Å, 4 O at 2.88 to 2.91 Å and 1 Sr at 2.89 Å, where O had 3 Al at 1.74 to 2.88 Å, 1 Sr at 2.58 Å and 4 O at 2.78 to 2.81 Å, and 2 Al atoms have moved 0.7 Å away from the defect's site. At a charge of −1, it has 2 Al at 2.17 to 2.65 Å and 1 Sr at 2.71 Å, where O had 2 Al at 1.74 Å and 1 Sr at 2.58 Å, and one Al atom has moved 0.8 Å away from the defect's site.", "At a charge of −1 the extra electrons spread widely from each of the search's usual starting structures that settled in PBEsol, whose conduction band lies too low. So three distorted starting structures were relaxed again at a k-point where that band lies 0.82 eV higher. The lowest structure that kept those electrons localised was relaxed in r²SCAN at the usual k-point, and kept them there too.", "HSE06 often makes so wide a gap too narrow, by a few tenths of an eV or, in the widest, by over 2 eV, so levels may lie further from one edge or both than is given, and one just inside the true gap may be missed."]}, "run_times": {"this_property": ["Our DFT code, r²SCAN single point (24 atoms, 32 k-points): 7 s on 4 vCPUs (AMD EPYC 9R45).", "Our DFT code, HSE06 single point (24 atoms, 24 k-points): 47 s on 16 vCPUs (AMD EPYC).", "Our DFT code, r²SCAN single point with band energies (24 atoms, 60 k-points, bands at 4 k-points): 12 s on 4 vCPUs (AMD EPYC).", "Our DFT code, r²SCAN DFPT Γ-point phonons, permittivity and Born charges with their ground state (24 atoms, 32 k-points, further k-points of its own for the field's response): 2.1 min on 4 vCPUs (Intel Xeon 6975P-C).", "pydefect, finite-size charge corrections, 14 runs: 2 to 4 s each on 4 vCPUs, summing to 39 s.", "Its runs, timed or not, include those on the perfect crystal, and the semilocal search for the defect's structures."]}}